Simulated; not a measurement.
{"material": "amorphous SiO₂/largely crystalline HfO₂ with an oxide layer of 50% Ce and 50% Gd", "family": "dipole layers between amorphous silica and largely crystalline hafnia", "design": {"dopant": "Ce", "codopant": "Gd", "share": 50}, "added_cations_1e14_per_cm2": {"Ce": 3.63, "Gd": 3.63}, "method": "Learned potentials made this structure. NEP89 quenched the two films, and PET-MAD relaxed them, and then, with every mass set to 25 u, melted the middle of the stack at 5000 K, held it at 3200 K for 4.5 ps, cooled it to 1400 K in 9 ps and then to 100 K, and relaxed it. r²SCAN in VASP at 420 eV (PAW, Γ point, dipole correction) then relaxed it for up to 12 steps, towards 0.12 eV/Å. Atoms tagged 0 stayed where the potentials put them, and those tagged 2 moved as one body. A threshold shift is the vacuum step of a blank, which is the same stack with a layer of HfO₂, less this stack's. The learned potential is poor for open 4f shells, so it melted Y in place of Gd, and only the DFT relaxation tells the two apart. There Gd is trivalent, with its 4f electrons held in the core, so their levels are left out of the gap. Our DFT code has no PAW file of Eu, Gd or Yb with 4f in the core, so VASP calculated these cells. The undoped ones are our DFT code's.", "check_against_measurements": "This method missed its check: for six elements, differences between mean shifts were 0.32 V off, where 0.25 was allowed and predicting no change gives 0.44. That supports a large change's direction, and not its size. The other quantities are unchecked. No measured shift was compared for Ce. Measured with Gd alone, in other stacks: about −0.35 V from a cap of unknown dose, though +0.11 V without the gate's silicon overlayer (Caraveo-Frescas et al., Applied Physics Letters, 2012).", "limits": "There is no silicon channel, gate metal or fixed charge, and the layer was put at the interface by hand. The potentials have no explicit long-range electrostatics. PET-MAD's energies favour large dipoles more than r²SCAN's do, so it probably exaggerates differences between layers. The slab's free faces can set its gap. The melt's height is fixed by an assumed volume for each oxide, which the added thickness mostly repeats.", "note": "This is one small glass. Its step scatters from glass to glass by 0.6 to 1.2 V, depending on the layer, so only the mean of many is a prediction. A state's shares are of its weight inside VASP's PAW spheres, and another division would give other shares.", "zero_of_the_shifts": "The blank only adds HfO₂ to HfO₂, which should shift nothing, yet its vacuum step lies 0.26 ± 0.05 V from that of the stack with no layer, for an unknown cause. So the zero of these shifts is unsure by about that much, and those from the blank were mostly more negative than the measured ones.", "threshold_shift_of_all_cells_V": {"mean": -0.372, "standard_error": 0.061, "cells": 125, "mean_from_the_stack_with_no_layer": -0.116}, "r2SCAN": {"vacuum_step_hafnia_less_silica_eV": -1.397, "slab_gap_eV": 1.419, "highest_filled_state_shares": {"Si": 0.0, "O": 0.89, "Hf": 0.03, "Ce": 0.06, "Gd": 0.02}, "lowest_empty_state_shares": {"Si": 0.0, "O": 0.02, "Hf": 0.0, "Ce": 0.98, "Gd": 0.0}, "threshold_shift_V": -0.143, "largest_force_left_eV_per_angstrom": 1.176, "dopants": {"Ce": {"effective_coordination_number": 4.1, "oxygen_bond_angstrom": 2.17, "share_of_its_oxygens_on_Si": 0.22, "share_of_its_oxygens_on_Hf": 0.78}, "Gd": {"effective_coordination_number": 5.67, "oxygen_bond_angstrom": 2.311, "share_of_its_oxygens_on_Si": 0.57, "share_of_its_oxygens_on_Hf": 0.57}}, "Si_O_Si_bridges": 42, "oxygens_on_one_Si": 14, "O_O_bonds": 0}, "structure_from_the_learned_potentials": {"cell_angstrom": [10.5, 10.5, 30.0], "elements": "Si O Si O O O O Si Si Si O Si Si O O O O O Si O O O Si Si O O Si O O Si Si O Si O O O O O Si O O Si O O O O O Si Si O O O O Si Si O O O O O O Si Si O O O O Si O Si O O O Hf Hf O Hf Hf O Hf Hf O O O O O O O O O Hf Hf Hf O O O O O O O Hf Hf Hf Hf O O O O Hf O O O Hf O O Hf O O O O O Hf O O O O O Hf O O O O Hf O Hf Hf Hf Hf O O O O O Hf Ce O O Ce O O Gd O O O O Ce O O O Ce Gd Gd Gd O O O", "tags": "1111100100001101100111010101011000010011100001010010110000011100101110112221112112112111112221111212111212121111121222121121221211121111121112211111111111111111111111", "positions_angstrom": [[7.284, 7.001, 10.108], [9.458, 2.406, 11.403], [1.716, 3.931, 10.718], [2.995, 0.348, 13.315], [3.357, 8.293, 13.242], [4.228, 0.771, 6.278], [3.615, 0.023, 8.632], [10.238, 6.418, 10.443], [8.544, 1.323, 6.394], [1.654, 8.799, 6.898], [7.317, 7.693, 6.375], [6.32, 3.353, 6.43], [7.233, 5.498, 12.83], [7.618, 3.419, 9.786], [10.498, 6.438, 8.819], [6.813, 6.049, 11.345], [9.35, 5.044, 10.724], [3.289, 8.769, 6.729], [4.272, 9.977, 7.247], [6.378, 8.339, 10.279], [0.295, 0.531, 12.546], [0.874, 9.259, 14.117], [1.027, 1.058, 6.109], [6.068, 3.232, 9.399], [3.034, 5.487, 8.295], [5.32, 2.311, 10.465], [7.544, 6.204, 7.018], [8.805, 7.44, 10.524], [8.376, 9.32, 8.258], [4.175, 9.64, 13.25], [8.566, 3.701, 11.022], [3.107, 3.1, 7.404], [0.102, 6.146, 7.239], [7.594, 2.522, 5.845], [7.888, 10.376, 5.978], [1.149, 5.415, 10.971], [9.104, 5.886, 6.711], [1.35, 9.315, 8.44], [1.366, 0.292, 13.798], [9.81, 0.29, 10.157], [0.459, 7.565, 11.468], [2.081, 4.222, 7.939], [1.308, 1.248, 7.715], [0.946, 4.78, 6.932], [2.177, 1.953, 5.331], [1.306, 2.728, 11.688], [8.712, 1.345, 8.038], [6.485, 9.707, 11.14], [7.343, 9.203, 6.978], [6.665, 4.953, 6.437], [5.207, 9.556, 14.497], [1.139, 9.95, 5.851], [7.178, 0.268, 10.101], [3.978, 5.38, 9.648], [8.544, 0.18, 9.162], [5.803, 9.532, 7.37], [6.145, 2.661, 7.908], [0.892, 7.412, 6.59], [7.179, 6.339, 8.596], [7.755, 3.954, 12.43], [1.314, 3.556, 9.201], [0.301, 1.334, 11.096], [2.012, 0.276, 8.826], [4.918, 3.121, 5.593], [3.326, 4.269, 10.773], [10.025, 1.533, 5.749], [1.704, 0.814, 10.296], [2.32, 10.488, 17.032], [5.357, 4.674, 9.277], [3.613, 2.255, 6.104], [4.006, 6.782, 10.361], [8.571, 1.244, 14.896], [2.044, 9.672, 22.82], [9.05, 8.0, 23.95], [0.311, 5.564, 22.342], [5.715, 9.859, 19.068], [9.041, 2.646, 21.753], [7.091, 5.946, 18.269], [9.059, 4.574, 22.848], [3.717, 5.676, 17.963], [7.328, 0.425, 19.702], [7.3, 6.755, 24.078], [0.32, 6.349, 20.377], [7.373, 1.137, 21.583], [5.548, 1.608, 23.525], [2.134, 1.438, 19.822], [7.408, 9.041, 20.677], [5.517, 4.797, 18.082], [8.134, 3.986, 14.952], [5.611, 1.763, 19.816], [3.791, 0.273, 23.357], [7.292, 0.272, 23.369], [5.547, 8.009, 23.944], [7.508, 6.812, 16.436], [3.788, 3.645, 21.287], [2.348, 7.246, 18.207], [1.086, 1.557, 14.803], [3.802, 9.195, 24.66], [8.985, 1.975, 19.754], [9.05, 1.604, 23.54], [8.947, 5.616, 15.648], [7.134, 10.391, 14.494], [1.715, 3.093, 16.459], [3.81, 5.567, 22.34], [3.755, 6.285, 20.308], [2.049, 1.608, 23.522], [7.106, 6.291, 20.344], [2.039, 7.101, 22.144], [5.599, 8.029, 20.277], [1.9, 4.518, 18.219], [6.922, 9.898, 16.487], [2.833, 1.497, 16.833], [2.082, 2.582, 21.686], [5.561, 4.581, 22.837], [5.465, 7.354, 18.392], [0.289, 0.27, 23.368], [5.541, 7.1, 22.138], [3.8, 6.753, 24.081], [2.5, 5.995, 13.927], [0.296, 9.19, 24.669], [0.559, 9.112, 20.15], [4.148, 5.183, 14.668], [7.29, 9.193, 24.669], [3.365, 4.311, 16.321], [2.06, 4.578, 22.839], [0.301, 6.749, 24.087], [7.317, 3.668, 21.316], [7.315, 5.565, 22.34], [0.318, 3.688, 21.13], [4.026, 6.789, 16.138], [7.455, 9.583, 12.447], [5.549, 9.673, 22.808], [0.184, 0.798, 19.257], [6.067, 1.476, 13.522], [4.006, 0.457, 19.714], [9.26, 8.153, 20.28], [5.553, 2.714, 21.725], [2.046, 8.004, 23.949], [2.828, 9.492, 15.843], [8.836, 7.371, 18.587], [0.226, 1.16, 21.524], [9.053, 7.097, 22.142], [9.044, 9.668, 22.823], [2.139, 7.749, 20.101], [4.539, 2.186, 12.426], [5.879, 5.462, 13.707], [0.383, 2.447, 17.943], [9.519, 2.746, 14.084], [3.721, 3.473, 13.772], [4.981, 10.036, 11.822], [5.001, 8.883, 16.788], [8.465, 6.334, 13.548], [0.782, 10.268, 17.494], [8.726, 4.813, 17.646], [3.361, 9.905, 18.139], [10.434, 4.435, 18.885], [10.358, 7.125, 15.927], [0.206, 4.178, 15.543], [8.627, 9.056, 14.674], [1.866, 7.598, 15.362], [8.877, 8.799, 16.819], [9.384, 8.477, 12.766], [2.528, 6.922, 11.856], [8.972, 10.054, 18.866], [3.76, 9.027, 20.565], [3.844, 1.186, 21.619]]}, "structure_after_r2SCAN": {"cell_angstrom": [10.5, 10.5, 30.0], "elements": "Si O Si O O O O Si Si Si O Si Si O O O O O Si O O O Si Si O O Si O O Si Si O Si O O O O O Si O O Si O O O O O Si Si O O O O Si Si O O O O O O Si Si O O O O Si O Si O O O Hf Hf O Hf Hf O Hf Hf O O O O O O O O O Hf Hf Hf O O O O O O O Hf Hf Hf Hf O O O O Hf O O O Hf O O Hf O O O O O Hf O O O O O Hf O O O O Hf O Hf Hf Hf Hf O O O O O Hf Ce O O Ce O O Gd O O O O Ce O O O Ce Gd Gd Gd O O O", "tags": "1111100100001101100111010101011000010011100001010010110000011100101110112221112112112111112221111212111212121111121222121121221211121111121112211111111111111111111111", "positions_angstrom": [[7.226, 6.996, 10.09], [9.666, 2.571, 11.182], [1.646, 3.988, 10.793], [3.022, 0.378, 13.261], [3.315, 8.326, 13.095], [4.228, 0.771, 6.278], [3.615, 0.023, 8.632], [10.112, 6.401, 10.403], [8.544, 1.323, 6.394], [1.654, 8.799, 6.898], [7.317, 7.693, 6.375], [6.32, 3.353, 6.43], [7.156, 5.464, 12.737], [7.327, 3.13, 10.115], [10.498, 6.438, 8.819], [6.692, 6.01, 11.279], [9.097, 5.051, 10.313], [3.289, 8.769, 6.729], [4.272, 9.977, 7.247], [6.344, 8.352, 10.194], [0.342, 0.627, 12.596], [0.898, 9.366, 14.206], [1.027, 1.058, 6.109], [5.888, 3.132, 9.414], [3.034, 5.487, 8.295], [4.844, 2.248, 10.253], [7.544, 6.204, 7.018], [8.733, 7.446, 10.568], [8.376, 9.32, 8.258], [4.168, 9.648, 13.069], [8.547, 3.711, 10.929], [3.107, 3.1, 7.404], [0.102, 6.146, 7.239], [7.594, 2.522, 5.845], [7.888, 10.376, 5.978], [0.793, 5.28, 11.212], [9.104, 5.886, 6.711], [1.35, 9.315, 8.44], [1.45, 0.349, 13.839], [9.696, 0.224, 10.336], [0.456, 7.609, 11.291], [2.081, 4.222, 7.939], [1.308, 1.248, 7.715], [0.946, 4.78, 6.932], [2.177, 1.953, 5.331], [1.507, 2.686, 11.728], [8.712, 1.345, 8.038], [6.397, 9.769, 10.963], [7.343, 9.203, 6.978], [6.665, 4.953, 6.437], [5.292, 9.596, 14.231], [1.139, 9.95, 5.851], [7.066, 0.32, 9.908], [3.983, 5.473, 9.622], [8.544, 0.18, 9.162], [5.803, 9.532, 7.37], [6.145, 2.661, 7.908], [0.892, 7.412, 6.59], [7.179, 6.339, 8.596], [7.997, 4.041, 12.446], [1.356, 3.615, 9.258], [0.35, 1.394, 11.115], [2.012, 0.276, 8.826], [4.918, 3.121, 5.593], [3.194, 4.567, 10.874], [10.025, 1.533, 5.749], [1.643, 0.779, 10.286], [2.154, 10.352, 17.042], [5.309, 4.644, 9.337], [3.613, 2.255, 6.104], [4.039, 6.91, 10.25], [8.712, 1.381, 14.595], [1.808, 9.954, 22.417], [8.814, 8.282, 23.547], [0.075, 5.846, 21.939], [5.369, 10.139, 18.546], [8.789, 2.95, 21.353], [6.932, 6.202, 18.1], [8.824, 4.856, 22.444], [3.666, 5.735, 17.96], [7.05, 0.776, 19.299], [7.065, 7.037, 23.675], [0.031, 6.592, 19.97], [7.089, 1.457, 21.193], [5.313, 1.89, 23.121], [1.839, 1.63, 19.629], [7.106, 9.433, 20.285], [5.446, 4.944, 18.195], [8.356, 4.136, 15.052], [5.334, 2.002, 19.433], [3.556, 0.554, 22.954], [7.057, 0.554, 22.966], [5.312, 8.29, 23.541], [6.969, 6.913, 16.157], [3.559, 3.94, 20.912], [1.851, 7.039, 17.855], [1.316, 1.582, 14.907], [3.567, 9.476, 24.257], [8.654, 2.22, 19.396], [8.815, 1.886, 23.137], [8.554, 6.087, 15.464], [7.169, 10.59, 14.211], [1.904, 3.045, 16.515], [3.575, 5.849, 21.937], [3.475, 6.558, 19.926], [1.814, 1.89, 23.119], [7.066, 6.73, 20.049], [1.804, 7.383, 21.74], [5.348, 8.415, 19.99], [2.127, 4.35, 18.269], [6.992, 10.194, 16.201], [2.911, 1.287, 17.254], [1.861, 2.889, 21.309], [5.325, 4.863, 22.434], [5.239, 7.53, 18.207], [0.054, 0.552, 22.964], [5.306, 7.382, 21.735], [3.565, 7.035, 23.678], [2.469, 6.01, 13.892], [0.06, 9.472, 24.266], [0.262, 9.293, 19.847], [4.098, 5.155, 14.65], [7.054, 9.475, 24.266], [3.542, 4.236, 16.335], [1.824, 4.86, 22.436], [0.065, 7.031, 23.684], [7.068, 3.981, 20.915], [7.08, 5.846, 21.937], [0.087, 3.98, 20.683], [3.894, 6.767, 16.054], [7.414, 9.761, 12.228], [5.314, 9.955, 22.405], [-0.117, 1.131, 19.031], [6.015, 1.574, 13.303], [3.681, 0.727, 19.303], [8.927, 8.436, 19.893], [5.319, 2.979, 21.334], [1.811, 8.286, 23.546], [2.896, 9.516, 15.867], [8.528, 7.797, 18.12], [-0.099, 1.452, 21.153], [8.818, 7.379, 21.739], [8.808, 9.95, 22.42], [1.939, 8.112, 19.674], [4.354, 2.281, 12.355], [5.789, 5.208, 13.572], [0.292, 2.652, 17.753], [9.762, 3.015, 14.189], [3.549, 3.468, 13.816], [4.894, 10.072, 11.629], [5.169, 8.928, 16.401], [8.235, 6.424, 13.493], [0.544, 10.429, 17.173], [8.641, 5.224, 17.491], [2.699, 9.586, 18.343], [10.577, 4.973, 18.394], [10.194, 7.232, 15.719], [0.569, 4.24, 15.64], [8.615, 9.193, 14.371], [1.83, 7.527, 15.36], [9.133, 9.348, 16.524], [9.545, 8.958, 12.414], [2.483, 6.878, 11.75], [8.76, 10.365, 18.598], [3.614, 9.318, 20.419], [3.65, 1.483, 21.217]]}, "run_times": ["melt and quench of 2 cells with the learned potential PET-MAD, 64 runs (166 atoms): 2,301 to 6,951 s each on 4 vCPUs (AMD EPYC, Intel Xeon).", "r²SCAN relaxation in VASP, 128 runs (166 atoms): 1,410 to 22,341 s each on 16 vCPUs (AMD EPYC, Intel Xeon).", "HSE06 single point in VASP, 4 runs (166 atoms): 1,555 to 2,785 s each on 16 vCPUs (AMD EPYC, Intel Xeon)."]}